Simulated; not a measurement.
{"formula": "Na14Cd2O9", "space_group": "P-3", "property": "point defect", "of": {"defect": "interstitial Cd"}, "method": {"name": "HSE06 supercell at one k-point, with the atoms held where r²SCAN left them after a search in PBEsol, and corrected for its size", "program": "VASP 6.6.1, with our DFT code for the band gap and the permittivities, and pydefect 0.10.1 for the correction"}, "notes": ["Charges from +2 to 0 were calculated, in a supercell of 75 atoms whose images lie 11.5 Å apart. There, at one mean-value k-point, away from Γ, VASP relaxed six defect structures with PBEsol, and then, with r²SCAN, the best at each charge that the defect held. A relaxation stops, often at its first step in the second functional, once it is predicted to gain under 4 meV more in the first or 8 meV in the second, and that gain is counted. One that runs out of steps may have up to 50 meV left. The size correction (after Kumagai and Oba) uses a static permittivity of 6.6 to 7.7 by axis.", "Each charge's spin was chosen at a k-point that splits degenerate levels, and in PBEsol unless another came close there, so a higher one may be the true one. Only its likeliest places were calculated, so a lower one may have been missed. Only the nearest neighbours are listed, so longer bonds may be left out.", "The remaining notes are on the crystal's structure and ground state.", "The gap of an oxide of Zn, Cd, In or tetravalent Sn in r²SCAN is often half the real one."], "caution": "Some of these results are doubtful; see the notes after them.", "values": {"host_band_gap_eV": 2.89, "stable_charges": [2, 1, 0], "further_charges_may_be_stable": true, "transition_levels": [{"charges": "+2/+1", "above_valence_band_eV": null, "below_conduction_band_eV": null}, {"charges": "+1/0", "above_valence_band_eV": null, "below_conduction_band_eV": null}]}, "structure": {"cell": {"a": 6.728, "c": 9.374}, "sites": [["Na", "2c", 0, 0, 0.2539], ["Na", "6g", 0.0411, 0.3583, 0.0922], ["Na", "6g", 0.0609, 0.6867, 0.4094], ["Cd", "2d", "1/3", "2/3", 0.7403], ["O", "1a", 0, 0, 0], ["O", "2d", "1/3", "2/3", 0.9753], ["O", "6g", 0.0388, 0.6947, 0.6598]], "relaxed_in": "r²SCAN", "starting_structure": "a calculated one from the Materials Project"}, "ground_state": {"method": "r²SCAN", "program": "our DFT code", "energy_above_hull_meV_per_atom": 2, "magnetic_order": "none"}, "notes_on_the_results": {"notes": ["VASP then ran HSE06 on three of the defect's structures and on the perfect cell, with the atoms held. Those are the states that were stable in r²SCAN or might become so, and the hybrid hasn't tested any other charge. The valence-band top is the perfect cell's highest level, moved by r²SCAN's step from its k-point to the true top, and the gap of 2.9 eV is HSE06's by our DFT code.", "A carrier is widely spread in the hybrid. In so small a cell its exchange with itself and the size correction then make its level too deep, so that isn't settled.", "As the Fermi level rises through the gap, the defect's charge goes from +2 to +1, then 0. (+2/+1) isn't settled, and came out 2.33 eV above the valence-band top and 0.56 eV below the conduction-band bottom. (+1/0) isn't settled, and came out 2.70 eV above the valence-band top and 0.19 eV below the conduction-band bottom. No negative state was found to be stable in the gap.", "Counting from the valence-band top, the study from r²SCAN's energies, in the same gap, has (+2/+1) at 2.39 eV; (+1/0) at 2.76 eV.", "At a charge of +2, it has 4 O at 2.22 to 2.28 Å. At a charge of +1, with one unpaired electron, it has 4 O at 2.27 to 2.34 Å. At a charge of 0, it has 4 O at 2.32 to 2.44 Å and 6 Na at 2.77 to 2.80 Å.", "At a charge of +1 and 0 a carrier has a wide orbital, which in so small a cell gains up to 0.12 eV too much by exchange with itself, so it may be bound that much less.", "No run was made at a negative charge, since the search stops where PBEsol shows no level of the defect's own for more electrons, so such a state isn't ruled out.", "HSE06 often makes so wide a gap too narrow, by a few tenths of an eV or, in the widest, by over 2 eV, so levels may lie further from one edge or both than is given, and one just inside the true gap may be missed."], "on_the_method": {"known_error": "This sort of defect wasn't checked systematically, but donors' levels deeper than 0.1 eV were 0.3 eV from measured ones on average, and anion vacancies' 0.5 eV."}}, "run_times": {"this_property": ["Our DFT code, r²SCAN single point (25 atoms, 24 k-points): 13 s on 4 vCPUs (AMD EPYC).", "Our DFT code, HSE06 single point (25 atoms, 24 k-points): 55 s on 16 vCPUs (AMD EPYC).", "Our DFT code, r²SCAN single point with band energies (25 atoms, 48 k-points, bands at 4 k-points): 16 s on 4 vCPUs (AMD EPYC).", "Our DFT code, r²SCAN DFPT Γ-point phonons, permittivity and Born charges with their ground state (25 atoms, 48 k-points, further k-points of its own for the field's response): 73 s on 16 vCPUs (AMD EPYC).", "pydefect, finite-size charge corrections, 8 runs: 2 to 3 s each on 4 vCPUs, summing to 21 s.", "Its runs, timed or not, include those on the perfect crystal, and the semilocal search for the defect's structures."]}}